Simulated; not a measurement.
{"property": "migration barrier of a dopant or an impurity", "host": "GaSb", "host_structure": "zinc-blende", "guest": "Mo", "defect": "interstitial Mo", "charge": 0, "unpaired_electrons": 0, "choice_of_charge": "A rough first look in r²SCAN tried the charges +2, +1 and 0. This one was taken as the lowest of those over part of the gap. It needn't be the stable one at a given Fermi level.", "definition": "The highest point of the lowest path that was found on which the guest can travel without end in at least one direction, counted from the defect's lowest form (a form is a relaxed local minimum), at a fixed charge and spin. As for diffusion in equilibrium, the path needn't pass through that form, though a guest that starts there has to get out of it first. The guest may take a host atom's site while that atom stays beside it (within 3.3 Å for the lowest form, unless the path has a lower one, and about 4.7 Å on the way, or 0.3 Å more in the larger cell). It leaves out the energy to form the defect, and any trapping at others.", "method": "Plane-wave PAW DFT in our DFT code, on the host's r²SCAN lattice, with the supercell fixed and all atoms free. Forms were relaxed from many starts and joined by climbing-image elastic bands, in r²SCAN at 420 eV, in 64 sites with 2×2×2 k-points. The search then went on from its low forms and hops in 128 sites with one mean-value k-point. In all it took 226 relaxations and 136 bands in r²SCAN. r²SCAN's barrier is from single points on the deciding structures, at 520 eV with 2×2×2 k-points. HSE06's adds to each of those the change from r²SCAN to HSE06 in the 64-site cell, where both relaxed the forms and the bands. HSE06 had no search of its own. The barrier has no spin polarisation. Single points at 420 eV, with the searches' k-points, then tested the lowest form and the highest saddle against r²SCAN's triplet and, if that lay under 2.5 eV above, against a start with opposite spins. Warnings about magnetism can come from those. There is no zero-point, thermal, spin–orbit or added dispersion term.", "known_errors": "Against measured barriers of interstitials, r²SCAN missed 13 in covalent semiconductors, mostly silicon, by 0.11 eV on average (at worst 0.75 too low); 5 of H, Li and He in TiO₂, SnO₂ and In₂O₃ by 0.42 eV on average (at worst 1.15 too low); and 10 loosely measured ones, most in nitrides, by 0.43 eV on average (at worst 1.15 too low). HSE06 did about as well. None was of a halogen or in HfO₂, ZrO₂ or Al₂O₃, and a measured barrier can include trapping or be along a harder direction. The search can miss a lower form or path. A second one, with other random starts and twice the effort, moved 3 of 97 barriers by over 0.1 eV. VASP, on the same structures, came within 0.02 eV of 18 r²SCAN barriers of closed-shell defects in hosts with a gap, on average, and 0.11 at worst.", "doubts": ["Some of these results are doubtful; see the notes after them."], "migration_barrier_eV": {"r2SCAN": null, "HSE06": null}, "why_null": {"r2SCAN": "An elastic band at the top of the path is highest at an end that lies above its own form, so that hop's saddle wasn't found.", "HSE06": "An elastic band at the top of the path is highest at an end that lies above its own form, so that hop's saddle wasn't found."}, "path": {"about": "Structures and energies here are r²SCAN's as relaxed, before the final single points, and energies count from form A. A letter stands for all of a form's copies by symmetry, and a hop may be taken either way. Up to five of the lowest forms are listed, with those on the path. Other atoms than those named may lie well off their sites. A hop's end can differ from its form's energy, since with few k-points the copies do, and since nearly alike structures count as one form.", "forms": {"A": {"r2SCAN_energy_eV": 0.0, "is": "Mo between the sites. Nearest to the guest are 4 Ga at 2.63 to 2.68 Å and 6 Sb at 3.09 to 3.12 Å."}, "B": {"r2SCAN_energy_eV": 0.22, "is": "Mo on a site of Ga, with a displaced Ga atom 2.5 Å from it. Nearest to the guest are 1 Ga at 2.47 Å and 4 Sb at 2.64 to 2.68 Å."}, "C": {"r2SCAN_energy_eV": 1.35, "is": "Mo between the sites. Nearest to the guest are 1 Sb at 2.47 Å, 3 Ga at 2.51 to 2.60 Å and 2 Sb at 3.00 to 3.01 Å."}, "D": {"r2SCAN_energy_eV": 1.39, "is": "Mo between the sites. Nearest to the guest are 3 Ga at 2.56 to 2.59 Å, 3 Sb at 2.69 to 2.73 Å and 1 Sb at 3.13 Å."}, "E": {"r2SCAN_energy_eV": 1.44, "is": "Mo between the sites. Nearest to the guest are 2 Ga at 2.48 to 2.49 Å, 1 Sb at 2.53 Å and 3 Sb at 2.93 to 2.98 Å."}, "F": {"r2SCAN_energy_eV": 1.63, "is": "Mo between the sites. Nearest to the guest are 1 Ga at 2.44 Å, 3 Sb at 2.70 to 2.71 Å and 2 Ga at 2.73 to 2.74 Å."}}, "hops": [{"hop": 1, "between": ["A", "F"], "largest_moves": "Mo by 1.5 Å", "r2SCAN_energies_along_it_eV": [0.0, 0.66, 1.68, 1.66, 1.72]}, {"hop": 2, "between": ["F", "D"], "largest_moves": "Mo by 0.6 Å", "r2SCAN_energies_along_it_eV": [1.72, 1.7, 1.64, 1.48, 1.39], "is_the_highest": true, "its_moments_or_occupations_change_on_the_way": true}, {"hop": 3, "between": ["D", "C"], "largest_moves": "Mo by 0.9 Å", "r2SCAN_energies_along_it_eV": [1.39, 1.55, 1.41, 1.42, 1.37, 1.41]}], "a_sequence_of_hops_that_repeats": [1, 2, 3, 3, 2, 1], "at_the_highest_saddle": "Nearest to the guest are 1 Ga at 2.44 Å, 3 Sb at 2.70 to 2.71 Å and 2 Ga at 2.73 to 2.74 Å."}, "other_spins_with_energies_over_this_lowest_form": [{"unpaired_electrons": 4, "lowest_form_eV": {"r2SCAN_in_the_smaller_cell": 0.59}, "top_of_its_path_eV": {"r2SCAN_in_the_smaller_cell": 0.8}}, {"unpaired_electrons": 2, "lowest_form_eV": {"r2SCAN_in_the_smaller_cell": 0.41}, "top_of_its_path_eV": {"r2SCAN_in_the_smaller_cell": 1.12}}], "r2SCAN_as_relaxed_by_sites_in_the_supercell_eV": {"64": 1.68, "128": 1.72, "64, for the larger cell's form and saddle": 1.67}, "structures": {"about": "The cells are the host's r²SCAN ones. The atoms are those within 4.5 Å of the guest, in Å from it, as r²SCAN relaxed them. The saddle needn't lie beside the lowest form.", "space_group": "F-43m (216)", "conventional_cell_ang": [[6.132, 0.0, 0.0], [0.0, 6.132, 0.0], [0.0, 0.0, 6.132]], "supercell_ang": [[0.0, 12.265, 12.265], [12.265, 0.0, 12.265], [12.265, 12.265, 0.0]], "lowest_form": ["Mo 0.00 0.00 0.00", "Ga 1.51 -1.52 1.52", "Ga 1.51 1.52 -1.52", "Ga -1.56 1.54 1.54", "Ga -1.57 -1.54 -1.54", "Sb 3.09 0.00 0.00", "Sb -0.02 0.01 3.10", "Sb -0.02 3.10 0.01", "Sb -0.02 -3.10 -0.02", "Sb -0.02 -0.02 -3.10", "Sb -3.12 0.00 0.00"], "highest_saddle": ["Mo 0.00 0.00 0.00", "Ga -0.74 2.20 0.74", "Sb 0.82 -2.44 -0.82", "Sb -2.41 0.55 -1.11", "Sb 1.11 0.55 2.41", "Ga 2.54 -0.79 0.61", "Ga -0.61 -0.80 -2.55", "Sb -2.11 -2.31 2.11", "Sb 0.86 3.71 -0.86", "Ga -0.60 -0.88 3.79", "Ga -3.79 -0.88 0.60", "Ga 2.42 2.23 -2.43", "Ga -0.67 -4.02 0.67", "Sb 4.04 0.72 -0.94", "Sb 0.94 0.72 -4.04"]}, "notes_on_the_results": {"doubts": ["At the highest saddle the closed shell isn't the lowest electronic state. With opposite spins free to part, and no net moment, a single point is lower in r²SCAN by 0.33 eV; in HSE06, on r²SCAN's structure in the smaller cell, by 0.35 eV. In r²SCAN a state with two unpaired electrons is 0.59 eV lower than the closed shell. The barrier as calculated is the closed shell's, and so may be too high, though another hop, which wasn't tested, could limit its fall.", "If the spin changes on the way, to 4 unpaired electrons, the barrier in r²SCAN in the smaller cell could be as low as 0.80 eV. The crossing between the spins wasn't calculated.", "If the spin changes on the way, to 2 unpaired electrons, the barrier in r²SCAN in the smaller cell could be as low as 1.12 eV. The crossing between the spins wasn't calculated."]}, "warnings_in_any_run_including_those_set_aside": {"cutoff_below_recommended": "The cutoff of 420 eV is below the recommended 500 eV.", "changed_orbitals": "An atom's p, d or f electrons moved to other orbitals or atoms between two SCF runs.", "neb_electronic_states": "The barrier may be based on energies from two different electronic states.", "neb_end_point": "The last end point has a residual force of 0.109 eV/Å, so the barrier from this end point is underestimated.", "barrier_in_doubt": "The path is highest at an end point, so it has no barrier, to the accuracy of force_tolerance.", "lost_moment": "An atom or the cell lost its initial magnetic moment."}, "run_times": ["a first look at one charge, with several r²SCAN relaxations side by side, in our DFT code (65 atoms): 2,574 s on 16 vCPUs (AMD EPYC).", "a stretch of the search, which is many r²SCAN relaxations and elastic bands, in our DFT code, 12 runs (65 to 129 atoms): 1,179 to 7,991 s each on 16 vCPUs (AMD EPYC).", "r²SCAN single point, in our DFT code, 12 runs (65 atoms): 40 to 272 s each on 16 vCPUs (AMD EPYC).", "a stretch of the search, which is many r²SCAN relaxations and elastic bands, in our DFT code, 12 runs (65 to 129 atoms): 3,459 to 8,209 s each on 32 vCPUs (AMD EPYC, Intel Xeon).", "r²SCAN single point, at the higher cutoff and on the finer mesh, in our DFT code, 9 runs (129 atoms): 258 to 517 s each on 16 vCPUs (AMD EPYC, Intel Xeon).", "relaxations in r²SCAN and then in HSE06, in our DFT code, 3 runs (65 atoms): 438 to 1,262 s each on 16 vCPUs (AMD EPYC).", "elastic bands in r²SCAN and then in HSE06, with their ends' relaxations, in our DFT code, 8 runs (65 atoms): 2,130 to 7,547 s each on 32 vCPUs (AMD EPYC, Intel Xeon).", "HSE06 single point, in our DFT code, 2 runs (65 atoms): 697 to 833 s each on 16 vCPUs (AMD EPYC, Intel Xeon).", "r²SCAN single points that test a closed shell against spin-polarised states, in our DFT code (129 atoms): 1,038 s on 16 vCPUs (Intel Xeon).", "r²SCAN and HSE06 single points that test a closed shell against spin-polarised states, in our DFT code, 2 runs (65 atoms): 1,679 to 2,848 s each on 16 vCPUs (AMD EPYC, Intel Xeon).", "r²SCAN and HSE06 single points that test a closed shell against spin-polarised states, in our DFT code, 2 runs (65 atoms): 2,331 to 2,379 s each on 32 vCPUs (Intel Xeon)."]}